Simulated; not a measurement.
{"formula": "Zn3P2S8", "space_group": "P-3m1", "property": "relaxed structure and formation energy", "method": {"name": "r²SCAN", "program": "dft", "known_error": "On compounds other than oxides and halides in our tests, it missed measured formation enthalpies by 0.06 eV per atom and volumes by 1.6% on average. Its competing phases and elements may have used any of our builds. Put on one zero, their energies agreed within 0.13 meV per atom in nine of ten, but about one magnetic run in fifty ended in another state."}, "notes": ["A learned potential took the relaxation's first steps, and DFT finished it. No distortion of lower symmetry was looked for, except any that an order of spins or orbitals brings, so the crystal may be unstable against one.", "The hull is built from a list of measured and predicted phases of these elements, in the same method. Most of those were relaxed by a learned potential and then loosely by DFT, which in a few left the potential's cell as it was.", "A label such as S1 counts that element's sites, in the structure's order.", "The formation energy is relative to hcp Zn, black P (measured enthalpies usually start from red P or else from white P, which lies higher) and orthorhombic S₈.", "The gap in r²SCAN is typically 20 to 30% too narrow, by our tests."], "values": {"formation_energy_eV_per_atom": -0.499, "energy_above_hull_meV_per_atom": 83, "cohesive_energy_eV_per_atom": 3.18, "band_gap_eV": 2.17, "gap_is_direct": false, "least_direct_gap_eV": 2.22, "density_g_per_cm3": 3.03, "volume_Å3_per_atom": 21.72, "magnetic_order": "none", "dimensions_of_bonding": 3, "is_polar": false, "nearest_neighbours_Å": {"P–S": 2.04, "Zn–S": 2.5}, "neighbours": {"Zn": "6 S (4 at 2.50 and 2 at 2.64 Å) [ZnS₆ octahedron, angles 83 to 97°]", "P": "4 S (1 at 2.04 and 3 at 2.06 Å)", "S1": "1 P at 2.04 Å and 3 Zn at 2.64 Å", "S2": "1 P at 2.06 Å and 2 Zn at 2.50 Å"}, "shortest_distances_of_other_pairs_Å": {"Zn–Zn": 3.78}, "lowest_mixture_of_other_formulas": [{"formula": "Zn4(P2S6)3", "space_group": "C2/m", "share_of_atoms": 0.718, "formation_energy_eV_per_atom": -0.454, "structure_is_from": "the Materials Project"}, {"formula": "ZnS", "space_group": "F-43m", "share_of_atoms": 0.256, "formation_energy_eV_per_atom": -0.982, "structure_is_from": "the Materials Project"}, {"formula": "S", "share_of_atoms": 0.026}], "energy_above_that_mixture_meV_per_atom": 79}, "measured": ["Measured on Zn3(PS4)2 (P-4n2): band gap 3.12 eV (optical).", "Measured on Zn3(PS4)2 (cubic): band gap 3.3 eV.", "Measured on Zn3P2S8 (P-4n2): volume 21.31 Å³/atom (diffraction)."], "structure": {"cell": {"a": 7.564, "c": 5.698}, "sites": [["Zn", "3e", 0.5, 0, 0], ["P", "2d", "1/3", "2/3", 0.3819], ["S", "2d", "1/3", "2/3", 0.7404], ["S", "6i", 0.1874, 0.8126, 0.2479]], "relaxed_in": "r²SCAN", "before_relaxation": {"source": "a calculated one from the Open Quantum Materials Database", "space_group": "P-3m1", "cell": {"a": 7.57, "c": 5.701}, "sites": [["Zn", "3e", 0.5, 0, 0], ["P", "2d", "1/3", "2/3", 0.3821], ["S", "2d", "1/3", "2/3", 0.743], ["S", "6i", 0.1864, 0.8136, 0.2514]]}}, "notes_on_the_results": {"notes": ["Through its 6 S, Zn shares edges with 4 Zn and 2 P, and corners with 2 P. Through its 4 S, P shares edges with 3 Zn, and corners with 3 Zn.", "The crystal lies 83 meV per atom above another structure of this formula, a measured one (COD 1531661) in space group P-4n2. That structure has a formation energy of −0.582 eV per atom and 21.6 Å³ per atom, and is listed with 26 atoms in its primitive cell. On its own mesh of k-points, that structure's gap is 2.7 eV in r²SCAN.", "No moments survive from a start with parallel spins.", "The band gap is indirect, from Γ to a point near k = (0, 0, 0.33). The least direct gap lies at Γ. Here k is in the reciprocal axes of the conventional cell."]}, "run_times": {"relaxation_and_ground_state": ["The learned potential PET-MAD, first guess at the structure, which DFT may not use (13 atoms): 19 s on 4 vCPUs (AMD EPYC).", "r²SCAN single point, 2 runs (13 atoms): 13 s (36 k-points, spin-polarised) and 13 s (175 k-points) on 4 vCPUs (Intel Xeon).", "r²SCAN relaxation (13 atoms, 36 k-points, 6 steps): 14 s on 4 vCPUs (Intel Xeon).", "r²SCAN single point with band energies, 2 runs (13 atoms, 36 k-points): 12 s (bands at 20 k-points) and 19 s (bands at 55 k-points) on 4 vCPUs (Intel Xeon).", "Together these used 6.0 vCPU-minutes."]}}